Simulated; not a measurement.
{"formula": "BaBr2F8", "space_group": "I-4", "property": "electric field gradients and quadrupole couplings", "method": {"name": "r²SCAN", "program": "dft", "known_error": "In our tests on 74 crystals, 83 quadrupole couplings of various elements lay typically 10% from the measured ones, and within 25% four times in five, though small ones can be far off."}, "notes": ["The gradients are for atoms at rest. Vzz is the tensor's principal value of largest size. A coupling is the size of eQVzz/h, for the isotope's tabulated quadrupole moment Q (Stone, IAEA, INDC(NDS)-0833, 2021). A site's number counts its element's sites in the structure's order.", "The remaining notes are on the crystal's structure and ground state.", "The gap of a halide in r²SCAN is typically 25 to 35% too narrow, by our tests."], "structure": {"cell": {"a": 9.672, "c": 8.022}, "sites": [["Ba", "2a", 0, 0, 0], ["Ba", "2c", 0, 0.5, 0.25], ["Br", "8g", 0.1576, 0.2233, 0.6348], ["F", "8g", 0.0161, 0.8207, 0.7309], ["F", "8g", 0.0592, 0.775, 0.2519], ["F", "8g", 0.0848, 0.382, 0.5318], ["F", "8g", 0.1601, 0.2456, 0.0435]], "relaxed_in": "r²SCAN", "starting_structure": "a calculated one from the Materials Project"}, "values": {"sites": {"Ba1": {"Vzz_1e21_V_per_m2": -3.63, "asymmetry": 0.0, "isotope": "137Ba", "quadrupole_coupling_size_MHz": 20.7, "highest_NQR_line_MHz": 10.4}, "Ba2": {"Vzz_1e21_V_per_m2": -1.73, "asymmetry": 0.0, "isotope": "137Ba", "quadrupole_coupling_size_MHz": 9.88, "highest_NQR_line_MHz": 4.94}, "Br": {"Vzz_1e21_V_per_m2": -160, "asymmetry": 0.02, "Vzz_axis": "at 90° to its shortest bond (to F)", "isotope": "79Br", "quadrupole_coupling_size_MHz": 1196, "highest_NQR_line_MHz": 598}, "F1": {"Vzz_1e21_V_per_m2": 20.9, "asymmetry": 0.24}, "F2": {"Vzz_1e21_V_per_m2": 17.8, "asymmetry": 0.32}, "F3": {"Vzz_1e21_V_per_m2": 21.5, "asymmetry": 0.19}, "F4": {"Vzz_1e21_V_per_m2": 19.2, "asymmetry": 0.31}}}, "ground_state": {"method": "r²SCAN", "program": "dft", "energy_above_hull_meV_per_atom": 0, "magnetic_order": "none"}, "notes_on_the_results": {"notes": ["Among the atoms of Br, Vzz lies along 4 different directions.", "By Löwdin's projections, Br's p orbital along the axis of Vzz holds 1.99 electrons, and the two across it 0.80 each on average. These counts move charge from anions to cations, so they compare only between sites with like neighbours, and to about 0.03 electron. In our tests such counts followed large changes of a gradient, but not always those of about 10%."]}, "run_times": {"this_property": ["r²SCAN single point with electric field gradients (22 atoms, 96 k-points): 25 s on 4 vCPUs (AMD EPYC).", "r²SCAN single point (22 atoms, 96 k-points): 35 s on 4 vCPUs (AMD EPYC).", "Together these used 4.0 vCPU-minutes."]}}